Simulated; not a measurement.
{"formula": "Ca2Rh5Ga2Sb", "space_group": "P4/mbm", "property": "electric field gradients and quadrupole couplings", "method": {"name": "r²SCAN", "program": "dft", "known_error": "In our tests on 74 crystals, 83 quadrupole couplings of various elements lay typically 10% from the measured ones, and within 25% four times in five, though small ones can be far off."}, "notes": ["The gradients are for atoms at rest. Vzz is the tensor's principal value of largest size. A coupling is the size of eQVzz/h, for the isotope's tabulated quadrupole moment Q (Stone, IAEA, INDC(NDS)-0833, 2021). A site's number counts its element's sites in the structure's order.", "Spin–orbit coupling is left out, which can move the gradients at and beside Sb. In our tests it moved some heavy elements' by next to nothing, and Bi's in Bi₂Se₃ by over half."], "caution": "Some of these results are doubtful; see the notes after them.", "values": {"sites": {"Ca": {"Vzz_1e21_V_per_m2": -2.23, "asymmetry": 0.28, "isotope": "43Ca", "quadrupole_coupling_size_MHz": 2.2, "highest_NQR_line_MHz": 0.468}, "Rh1": {"Vzz_1e21_V_per_m2": -5.89, "asymmetry": 0.72}, "Rh2": {"Vzz_1e21_V_per_m2": 3.64, "asymmetry": 0.6}, "Ga": {"Vzz_1e21_V_per_m2": -4.34, "asymmetry": 0.15, "isotope": "69Ga", "quadrupole_coupling_size_MHz": 18.0, "highest_NQR_line_MHz": 9.01}, "Sb": {"Vzz_1e21_V_per_m2": 10.2, "asymmetry": 0.0, "Vzz_axis": "along c", "isotope": "121Sb", "quadrupole_coupling_size_MHz": 133, "highest_NQR_line_MHz": 40.0}}}, "structure": {"cell": {"a": 9.858, "c": 3.497}, "sites": [["Ca", "4g", 0.1739, 0.6739, 0], ["Rh", "2c", 0, 0.5, 0.5], ["Rh", "8j", 0.067, 0.2056, 0.5], ["Ga", "4g", 0.3757, 0.8757, 0], ["Sb", "2a", 0, 0, 0]], "relaxed_in": "r²SCAN", "starting_structure": "a calculated one from the Alexandria database"}, "ground_state": {"method": "r²SCAN", "program": "dft", "energy_above_hull_meV_per_atom": 25, "magnetic_order": "none"}, "notes_on_the_results": {"notes": ["By Löwdin's projections, Sb's p orbital along the axis of Vzz holds 1.02 electrons, and the two across it 1.14 each on average. These counts move charge from anions to cations, so they compare only between sites with like neighbours, and to about 0.03 electron. In our tests an imbalance of under 0.2 electron followed the gradient poorly.", "At Ca, Rh1, Rh2 and Ga, a coarser mesh of k-points may change the gradient by up to a quarter, or by 0.04 × 10²¹ V/m² where it is small."]}, "run_times": {"this_property": ["r²SCAN single point with electric field gradients, 2 runs (20 atoms): 14 s (252 k-points) and 21 s (550 k-points) on 16 vCPUs (Intel Xeon).", "r²SCAN single point (20 atoms, 252 k-points): 32 s on 16 vCPUs (Intel Xeon).", "Together these used 18 vCPU-minutes."]}}